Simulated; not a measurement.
{"series": "Capture at the levels of Fe_i in α-Al₂O₃", "what_changes": "the charge", "about": "These values are gathered from the members' own records, and the series may have further members that aren't given here. A pair of members is compared in the methods that have both. The methods disagree on it if two put it in opposite orders, each by more than any stated margin, and it's otherwise too close to tell if one is within that margin. Signs are counted likewise. A percentage is null where the mean size is within the margin. Agreement between methods doesn't show that they're right.", "quantities": [{"quantity": "the level above the valence band, in eV", "methods_and_checks": ["DFT, in supercells of 120 to 224 sites, with the screened hybrid HSE06, r²SCAN with 1/ε∞ of exact exchange (DD-r²SCAN), the middle-range hybrid HISS and plain r²SCAN. Each has its own band edges and its own curves, along the line between the two charges' minima. A small v is a vacancy. HSE06's levels passed their lab check, missing 55 measured ones, mostly in Si, Ge and GaN, by 0.13 eV on average (10% of the gap), while HISS's and r²SCAN's failed it. HSE06's differences within a host missed by 0.14 eV, nearly their own mean size, its only three in oxides were about 0.4 eV too shallow, and no gate oxide or silicon nitride was checked."], "members": [{"member": "(+4/+3)", "note": "Its own record has further notes. It's outside the gap in r²SCAN.", "HSE06": 0.18, "DD-r²SCAN": 0.93, "HISS": 0.4, "r²SCAN": -0.18}, {"member": "(+3/+2)", "note": "Its own record has further notes.", "HSE06": 1.95, "DD-r²SCAN": 2.92, "HISS": 2.37, "r²SCAN": 1.36}, {"member": "(+1/0)", "HSE06": 6.74, "DD-r²SCAN": 8.26, "HISS": 7.64, "r²SCAN": 5.66}, {"member": "(-1/-2)", "note": "-1 is never the stable charge. Its own record has further notes.", "HSE06": 7.14, "DD-r²SCAN": 8.12, "HISS": 7.91, "r²SCAN": 6.51}], "agreement": {"margin": 0.03, "all methods": {"on_each_pair's_order": {"agree": 5}}, "DD-r²SCAN against HSE06": {"on_each_member's_sign": {"disagree": 0}, "on_each_pair's_order": {"agree": 5}, "mean_difference": 1.05, "mean_absolute_difference_as_percent_of_the_mean_size": 26.4, "mean_absolute_difference_in_changes_between_members_as_percent_of_their_mean_size": 9.0}, "HISS against HSE06": {"on_each_member's_sign": {"disagree": 0}, "on_each_pair's_order": {"agree": 6, "disagree": 0}, "mean_difference": 0.578, "mean_absolute_difference_as_percent_of_the_mean_size": 14.4, "mean_absolute_difference_in_changes_between_members_as_percent_of_their_mean_size": 9.3}, "r²SCAN against HSE06": {"on_each_pair's_order": {"agree": 6, "disagree": 0}, "mean_difference": -0.665, "mean_absolute_difference_as_percent_of_the_mean_size": 16.6, "mean_absolute_difference_in_changes_between_members_as_percent_of_their_mean_size": 8.6}}}, {"quantity": "the mean of the two charges' relaxation energies, in eV", "methods_and_checks": ["DFT, in supercells of 120 to 224 sites, with the screened hybrid HSE06, r²SCAN with 1/ε∞ of exact exchange (DD-r²SCAN), the middle-range hybrid HISS and plain r²SCAN. Each has its own band edges and its own curves, along the line between the two charges' minima. A small v is a vacancy. These missed their lab check: 20 in HSE06, mostly in GaN, were too large by 0.17 eV on average (53% of their mean), as an offset and not a factor, though changes within a host were good to 28%."], "members": [{"member": "(+4/+3)", "note": "Its own record has further notes.", "DD-r²SCAN": 1.08, "HISS": 1.07, "r²SCAN": 0.91}, {"member": "(+3/+2)", "note": "Its own record has further notes.", "HSE06": 1.15, "DD-r²SCAN": 1.23, "HISS": 1.24, "r²SCAN": 1.08}, {"member": "(+1/0)", "HSE06": 1.23, "DD-r²SCAN": 1.31, "HISS": 1.3, "r²SCAN": 1.2}, {"member": "(-1/-2)", "note": "-1 is never the stable charge. Its own record has further notes. HSE06's, DD-r²SCAN's, HISS's and r²SCAN's rest on an extended curve.", "DD-r²SCAN": 2.16, "HISS": 2.28}]}, {"quantity": "the classical barrier to capturing an electron, in eV, where the level is in the gap and the curves give one under 2.5", "methods_and_checks": ["DFT, in supercells of 120 to 224 sites, with the screened hybrid HSE06, r²SCAN with 1/ε∞ of exact exchange (DD-r²SCAN), the middle-range hybrid HISS and plain r²SCAN. Each has its own band edges and its own curves, along the line between the two charges' minima. A small v is a vacancy. These missed their lab check: half of 16 in HSE06 were 0.12 to 2.3 eV where the measured activation energy is under 0.09, so a high one doesn't show that the real capture is slow."], "members": [{"member": "(+4/+3)", "note": "Its own record has further notes. HSE06's is over 2.5."}, {"member": "(+3/+2)", "note": "Its own record has further notes. HSE06's is over 2.5."}, {"member": "(+1/0)", "note": "r²SCAN's rests on an extended curve.", "HSE06": 0.01, "DD-r²SCAN": 0.07, "HISS": 0.06, "r²SCAN": 0.02}, {"member": "(-1/-2)", "note": "-1 is never the stable charge. Its own record has further notes. HSE06's, DD-r²SCAN's and r²SCAN's rest on an extended curve."}]}, {"quantity": "the classical barrier to capturing a hole, in eV, where the level is in the gap and the curves give one under 2.5", "methods_and_checks": ["DFT, in supercells of 120 to 224 sites, with the screened hybrid HSE06, r²SCAN with 1/ε∞ of exact exchange (DD-r²SCAN), the middle-range hybrid HISS and plain r²SCAN. Each has its own band edges and its own curves, along the line between the two charges' minima. A small v is a vacancy. These missed their lab check: half of 16 in HSE06 were 0.12 to 2.3 eV where the measured activation energy is under 0.09, so a high one doesn't show that the real capture is slow."], "members": [{"member": "(+4/+3)", "note": "Its own record has further notes.", "DD-r²SCAN": 0.0}, {"member": "(+3/+2)", "note": "Its own record has further notes.", "r²SCAN": 0.02}, {"member": "(+1/0)", "note": "HSE06's is over 2.5."}, {"member": "(-1/-2)", "note": "-1 is never the stable charge. Its own record has further notes. HSE06's is not found, as the level stops moving."}]}]}